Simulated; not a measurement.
{"formula": "SmMn(SeO3)2Cl", "space_group": "P-1", "property": "effective masses", "method": {"name": "r²SCAN+U without spin–orbit coupling or phonons, as the bare bands' conductivity masses, averaged over each edge's carriers at 300 K", "program": "Our DFT code and BoltzTraP2 26.3.1"}, "notes": ["A carrier's mass is the harmonic mean over directions.", "The distance to the next band is the least at one k-point, among the states within 0.1 eV of the edge.", "A density-of-states mass is that of one band with both spins which would hold as many carriers.", "Real 4f levels, which are left out, can lie within the gap, and then take the place of a band edge.", "The moments are held in their order, which a real crystal may have lost at 300 K. Another order, even of nearly the same energy, can halve or double a heavy mass.", "Values are capped at 50 mₑ. A heavier mass is only rough, and the interpolation's noise can make it far too light.", "These masses can depend strongly on the U, and with the same U two codes differed by a quarter in one of our tests. Real carriers in such a crystal may hop as small polarons, which are left out.", "Coordinates of k are in the reciprocal axes of the conventional cell.", "The remaining notes are on the crystal's structure and ground state.", "Sm is calculated as trivalent, with its 4f electrons held in the core, so their moment and levels are left out. Its PAW file is pslibrary's, regenerated with an added f projector that was set by agreement with VASP.", "Sm's empty 4f level may really lie below the conduction band, and narrow the gap.", "In our tests on oxides of divalent Mn or Ni, the gap in r²SCAN with a U was mostly too narrow, by up to 1.8 eV.", "r²SCAN+U can choose the wrong magnetic order, or give one to a crystal that really has none."], "caution": "Some of these results are doubtful; see the notes after them.", "values": {"electron_mass_mₑ": 3.8, "electron_masses_by_direction_mₑ": {"at 8° from a": 2.1, "at 16° from [1−1−1]": 4.4, "at 18° from [01−1]": 11}, "electron_density_of_states_mass_mₑ": 4.8, "effective_density_of_conduction_states_at_300_K_per_cm3": 2.6e+20, "conduction_bottom_at": "near k = (0.57, 0.35, 0.08)", "distance_to_the_next_conduction_band_of_its_spin_eV": 0.2, "distance_to_the_conduction_bottom_of_the_other_spin_eV": 0.01, "hole_mass_mₑ": 11, "hole_masses_by_direction_mₑ": {"at 9° from b": 5.4, "at 8° from [10−1]": 14, "at 18° from [101]": "over 50"}, "hole_density_of_states_mass_mₑ": 6.6, "effective_density_of_valence_states_at_300_K_per_cm3": 4.2e+20, "valence_top_at": "zone-boundary point k = (0.5, 0, 0)", "distance_to_the_next_valence_band_of_its_spin_eV": 0.0, "distance_to_the_valence_top_of_the_other_spin_eV": 0.92}, "structure": {"cell": {"a": 7.019, "b": 7.245, "c": 8.055, "alpha": 86.63, "beta": 71.8, "gamma": 64.28}, "sites": [["Sm", "2i", 0.1812, 0.1693, 0.4682], ["Mn", "2i", 0.1962, 0.0962, 0.9793], ["Se", "2i", 0.1796, 0.5249, 0.1827], ["Se", "2i", 0.2967, 0.7389, 0.6825], ["Cl", "2i", 0.4355, 0.851, 0.169], ["O", "2i", 0.0825, 0.2762, 0.7772], ["O", "2i", 0.0916, 0.8938, 0.5997], ["O", "2i", 0.125, 0.3156, 0.1863], ["O", "2i", 0.1727, 0.8292, 0.8987], ["O", "2i", 0.1834, 0.5234, 0.3933], ["O", "2i", 0.4469, 0.8773, 0.6136]], "relaxed_in": "r²SCAN+U (U = 1.7 eV on Mn)", "starting_structure": "a measured one from the Crystallography Open Database"}, "ground_state": {"method": "r²SCAN+U", "program": "our DFT code", "energy_above_hull_meV_per_atom": 0, "magnetic_order_without_4f_moments": "ferromagnetic", "kind_of_order_is_decided_in_this_method": false}, "notes_on_the_results": {"notes": ["Holes, whose edge lies at the zone-boundary point k = (0.5, 0, 0): 5.38 mₑ at 9° from b, 13.5 at 8° from [10−1] and 85 at 18° from [101], with a harmonic mean of 11.0. Their density-of-states mass, that of one band with both spins which would hold as many carriers as all their valleys do, is 6.59 mₑ. At the edge's own wavevector, the next band of its spin lies 0.18 eV lower. Among the states within 0.1 eV of the edge, that vertical distance falls to zero. The other spin's edge lies about 0.92 eV lower.", "The remaining notes are on the crystal's structure and ground state.", "The magnetic order is undecided, since the lowest states are too close to rank with confidence.", "The gap depends on the order: in r²SCAN+U and on the same k-points, another state, with opposed spins and no net moment, has a gap that is 0.06 eV wider."], "on_the_method": {"known_error": "We have no test on magnets or on bands as narrow as its electrons' and holes', whose masses depend strongly on the functional and the U, and whose real carriers often hop as small polarons."}}, "run_times": {"this_property": ["Our DFT code, r²SCAN+U single point with band energies, 5 runs (22 atoms, 120 k-points, spin-polarised): from 29 s (bands at 1 k-point) to 1.8 min (bands at 320 k-points) on 16 vCPUs (AMD EPYC), summing to 6.0 min.", "BoltzTraP2, band interpolation and Boltzmann transport (22 atoms, 9 bands, 348 irreducible k-points): 5 s on 4 vCPUs (Intel Xeon).", "Together these used 97 vCPU-minutes."]}}